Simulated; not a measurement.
{"series": "The ions of MoOBrₙ, in the gas", "what_changes": "the number of Br ligands, n", "about": "These values are gathered from the members' own records, and the series may have further members that aren't given here. A pair of members is compared in the methods that have both. The methods disagree on it if two put it in opposite orders, each by more than any stated margin, and it's otherwise too close to tell if one is within that margin. Signs are counted likewise. A percentage is null where the mean size is within the margin. Agreement between methods doesn't show that they're right.", "quantities": [{"quantity": "the vertical ionisation energy, in eV", "methods_and_checks": ["Single points in PySCF, in a triple-zeta basis with diffuse functions (quadruple zeta for CCSD(T)), on ωB97X-D3(BJ) structures, with a shared spin–orbit shift and, unless the value is vertical, zero-point energy. A member may never have been made. The check that follows covers only the members that are marked as within it. On 24 measured vertical ionisation energies of transition metals' compounds (d⁰ and d¹⁰ halides and oxides, metallocenes and two carbonyls), ωB97M-V is off by a mean of 0.22 eV (2.3%), which passes the limit of 5% that was set beforehand, as do its trends."], "members": [{"member": "MoO", "note": "In the reference determinant of B2GP-PLYP-D3(BJ), MoO⁺ at the neutral's structure is a mixture of spins (⟨S²⟩ is 4.06, against 3.75 for a pure quartet), which makes B2GP-PLYP-D3(BJ) less sure.", "ωB97M-V": 7.65, "PBE0-D3(BJ)": 7.73, "r²SCAN-D4": 7.72, "B2GP-PLYP-D3(BJ)": 7.6, "CCSD(T)": 7.46}, {"member": "MoOBr", "ωB97M-V": 8.35, "PBE0-D3(BJ)": 8.39, "r²SCAN-D4": 8.42, "B2GP-PLYP-D3(BJ)": 8.23, "CCSD(T)": 8.35}, {"member": "MoOBr2", "ωB97M-V": 9.41, "PBE0-D3(BJ)": 9.2, "r²SCAN-D4": 8.91, "B2GP-PLYP-D3(BJ)": 8.94, "CCSD(T)": 9.08}, {"member": "MoOBr3", "note": "ωB97M-V is 0.40 eV from CCSD(T) for this value, so the main value is unsure.", "ωB97M-V": 8.87, "PBE0-D3(BJ)": 8.6, "r²SCAN-D4": 8.29, "B2GP-PLYP-D3(BJ)": 8.16, "CCSD(T)": 8.47}, {"member": "MoOBr4", "ωB97M-V": 10.02, "PBE0-D3(BJ)": 9.62, "r²SCAN-D4": 9.43, "B2GP-PLYP-D3(BJ)": 9.8, "CCSD(T)": 9.77}], "agreement": {"margin": 0.05, "all methods": {"on_each_member's_sign": {"agree": 5, "disagree": 0}, "on_each_pair's_order": {"agree": 9, "disagree": 1}}, "PBE0-D3(BJ) against ωB97M-V": {"on_each_member's_sign": {"agree": 5, "disagree": 0}, "on_each_pair's_order": {"agree": 10, "disagree": 0}, "mean_difference": -0.152, "mean_absolute_difference_as_percent_of_the_mean_size": 2.3, "mean_absolute_difference_in_changes_between_members_as_percent_of_their_mean_size": 21.9}, "r²SCAN-D4 against ωB97M-V": {"on_each_member's_sign": {"agree": 5, "disagree": 0}, "on_each_pair's_order": {"agree": 9, "disagree": 1}, "mean_difference": -0.306, "mean_absolute_difference_as_percent_of_the_mean_size": 4.1, "mean_absolute_difference_in_changes_between_members_as_percent_of_their_mean_size": 34.0}, "B2GP-PLYP-D3(BJ) against ωB97M-V": {"on_each_member's_sign": {"agree": 5, "disagree": 0}, "on_each_pair's_order": {"agree": 9, "disagree": 1}, "mean_difference": -0.314, "mean_absolute_difference_as_percent_of_the_mean_size": 3.5, "mean_absolute_difference_in_changes_between_members_as_percent_of_their_mean_size": 28.8}, "CCSD(T) against ωB97M-V": {"on_each_member's_sign": {"agree": 5, "disagree": 0}, "on_each_pair's_order": {"agree": 10, "disagree": 0}, "mean_difference": -0.234, "mean_absolute_difference_as_percent_of_the_mean_size": 2.6, "mean_absolute_difference_in_changes_between_members_as_percent_of_their_mean_size": 16.2}}}, {"quantity": "the adiabatic ionisation energy, in eV", "methods_and_checks": ["Single points in PySCF, in a triple-zeta basis with diffuse functions (quadruple zeta for CCSD(T)), on ωB97X-D3(BJ) structures, with a shared spin–orbit shift and, unless the value is vertical, zero-point energy. A member may never have been made. Each ion has the lowest form that any start reached. Other isomers weren't searched for, and may lie lower. The check that follows covers only the members that are marked as within it. On 23 measured adiabatic ionisation energies of transition metals' compounds (small oxides, carbonyls, Cp compounds and three monofluorides), ωB97M-V is off by a mean of 0.22 eV (2.9%), which passes the limit of 5% that was set beforehand, as do its trends."], "members": [{"member": "MoO", "note": "It's within the check. The methods disagree on the spin of MoO⁺: the doublet is lower in ωB97M-V, by up to 0.10 eV. The relaxed MoO⁺ is taken as the quartet in every method.", "ωB97M-V": 7.53, "PBE0-D3(BJ)": 7.63, "r²SCAN-D4": 7.67, "B2GP-PLYP-D3(BJ)": 7.39, "CCSD(T)": 7.41}, {"member": "MoOBr", "ωB97M-V": 8.17, "PBE0-D3(BJ)": 8.21, "r²SCAN-D4": 8.24, "B2GP-PLYP-D3(BJ)": 8.08, "CCSD(T)": 8.23}, {"member": "MoOBr2", "ωB97M-V": 9.14, "PBE0-D3(BJ)": 8.96, "r²SCAN-D4": 8.72, "B2GP-PLYP-D3(BJ)": 8.72, "CCSD(T)": 8.95}, {"member": "MoOBr3", "ωB97M-V": 8.58, "PBE0-D3(BJ)": 8.34, "r²SCAN-D4": 8.11, "B2GP-PLYP-D3(BJ)": 8.02, "CCSD(T)": 8.31}, {"member": "MoOBr4", "note": "MoOBr4⁺ has 1 new Br–Br contact at a bonding distance (2.70 Å). So this value isn't comparable with an intact ion's.", "ωB97M-V": 9.19, "PBE0-D3(BJ)": 9.09, "r²SCAN-D4": 9.12, "B2GP-PLYP-D3(BJ)": 9.09, "CCSD(T)": 9.19}], "agreement": {"margin": 0.05, "all methods": {"on_each_member's_sign": {"agree": 5, "disagree": 0}, "on_each_pair's_order": {"agree": 8, "disagree": 1, "too_close_to_tell": 1}}, "PBE0-D3(BJ) against ωB97M-V": {"on_each_member's_sign": {"agree": 5, "disagree": 0}, "on_each_pair's_order": {"agree": 9, "disagree": 0, "too_close_to_tell": 1}, "mean_difference": -0.076, "mean_absolute_difference_as_percent_of_the_mean_size": 1.5, "mean_absolute_difference_in_changes_between_members_as_percent_of_their_mean_size": 21.0}, "r²SCAN-D4 against ωB97M-V": {"on_each_member's_sign": {"agree": 5, "disagree": 0}, "on_each_pair's_order": {"agree": 8, "disagree": 1, "too_close_to_tell": 1}, "mean_difference": -0.15, "mean_absolute_difference_as_percent_of_the_mean_size": 2.7, "mean_absolute_difference_in_changes_between_members_as_percent_of_their_mean_size": 39.9}, "B2GP-PLYP-D3(BJ) against ωB97M-V": {"on_each_member's_sign": {"agree": 5, "disagree": 0}, "on_each_pair's_order": {"agree": 8, "disagree": 1, "too_close_to_tell": 1}, "mean_difference": -0.262, "mean_absolute_difference_as_percent_of_the_mean_size": 3.1, "mean_absolute_difference_in_changes_between_members_as_percent_of_their_mean_size": 29.4}, "CCSD(T) against ωB97M-V": {"on_each_member's_sign": {"agree": 5, "disagree": 0}, "on_each_pair's_order": {"agree": 9, "disagree": 0, "too_close_to_tell": 1}, "mean_difference": -0.104, "mean_absolute_difference_as_percent_of_the_mean_size": 1.5, "mean_absolute_difference_in_changes_between_members_as_percent_of_their_mean_size": 19.8}}}, {"quantity": "the adiabatic electron affinity, in eV", "methods_and_checks": ["Single points in PySCF, in a triple-zeta basis with diffuse functions (quadruple zeta for CCSD(T)), on ωB97X-D3(BJ) structures, with a shared spin–orbit shift and, unless the value is vertical, zero-point energy. A member may never have been made. Each ion has the lowest form that any start reached. Other isomers weren't searched for, and may lie lower. The check that follows covers only the members that are marked as within it. On 36 measured adiabatic electron affinities of transition metals' compounds (mostly oxides and carbonyls, with only two halides), ωB97M-V is off by a mean of 0.20 eV (9.8%), which passes the limit of 12% that was set beforehand, as do its trends."], "members": [{"member": "MoO", "note": "It's within the check. The methods disagree on the spin of MoO⁻: the sextet is lower in PBE0-D3(BJ) and r²SCAN-D4, by up to 0.23 eV. The relaxed MoO⁻ is taken as the quartet in every method.", "ωB97M-V": 1.18, "PBE0-D3(BJ)": 0.92, "r²SCAN-D4": 0.88, "B2GP-PLYP-D3(BJ)": 1.05, "CCSD(T)": 1.24}, {"member": "MoOBr", "note": "The methods disagree on the spin of MoOBr⁻: the quintet is lower in PBE0-D3(BJ) and r²SCAN-D4, by up to 0.18 eV. The relaxed MoOBr⁻ is taken as the triplet in every method.", "ωB97M-V": 1.56, "PBE0-D3(BJ)": 1.33, "r²SCAN-D4": 1.3, "B2GP-PLYP-D3(BJ)": 1.49, "CCSD(T)": 1.55}, {"member": "MoOBr2", "ωB97M-V": 2.31, "PBE0-D3(BJ)": 2.05, "r²SCAN-D4": 1.97, "B2GP-PLYP-D3(BJ)": 2.14, "CCSD(T)": 2.24}, {"member": "MoOBr3", "ωB97M-V": 3.38, "PBE0-D3(BJ)": 3.13, "r²SCAN-D4": 2.92, "B2GP-PLYP-D3(BJ)": 2.96, "CCSD(T)": 3.19}, {"member": "MoOBr4", "ωB97M-V": 4.77, "PBE0-D3(BJ)": 4.4, "r²SCAN-D4": 4.12, "B2GP-PLYP-D3(BJ)": 4.2, "CCSD(T)": 4.52}], "agreement": {"margin": 0.05, "all methods": {"on_each_member's_sign": {"agree": 5, "disagree": 0}, "on_each_pair's_order": {"agree": 10, "disagree": 0}}, "PBE0-D3(BJ) against ωB97M-V": {"on_each_member's_sign": {"agree": 5, "disagree": 0}, "on_each_pair's_order": {"agree": 10, "disagree": 0}, "mean_difference": -0.274, "mean_absolute_difference_as_percent_of_the_mean_size": 10.4, "mean_absolute_difference_in_changes_between_members_as_percent_of_their_mean_size": 3.2}, "r²SCAN-D4 against ωB97M-V": {"on_each_member's_sign": {"agree": 5, "disagree": 0}, "on_each_pair's_order": {"agree": 10, "disagree": 0}, "mean_difference": -0.402, "mean_absolute_difference_as_percent_of_the_mean_size": 15.2, "mean_absolute_difference_in_changes_between_members_as_percent_of_their_mean_size": 10.4}, "B2GP-PLYP-D3(BJ) against ωB97M-V": {"on_each_member's_sign": {"agree": 5, "disagree": 0}, "on_each_pair's_order": {"agree": 10, "disagree": 0}, "mean_difference": -0.272, "mean_absolute_difference_as_percent_of_the_mean_size": 10.3, "mean_absolute_difference_in_changes_between_members_as_percent_of_their_mean_size": 14.3}, "CCSD(T) against ωB97M-V": {"on_each_member's_sign": {"agree": 5, "disagree": 0}, "on_each_pair's_order": {"agree": 10, "disagree": 0}, "mean_difference": -0.092, "mean_absolute_difference_as_percent_of_the_mean_size": 4.4, "mean_absolute_difference_in_changes_between_members_as_percent_of_their_mean_size": 8.9}}}, {"quantity": "the peak of the total cross section for ionisation by electrons, in Å²", "methods_and_checks": ["The binary-encounter-Bethe (BEB) model, on PySCF's Hartree–Fock orbitals with its threshold moved to DFT's ionisation energy, or on G₀W₀'s levels from ωB97X-D3(BJ). Both have core potentials beyond Ne. On 1 measured peak cross section of a transition metal's compound, BEB on Hartree–Fock's levels is off by 0.30 Å² (2.0%), but that is too few to judge."], "members": [{"member": "MoO", "BEB on Hartree–Fock's levels": 6.78, "BEB on G₀W₀'s levels": 7.77}, {"member": "MoOBr", "BEB on Hartree–Fock's levels": 9.54, "BEB on G₀W₀'s levels": 10.9}, {"member": "MoOBr2", "BEB on Hartree–Fock's levels": 12.6, "BEB on G₀W₀'s levels": 14.5}, {"member": "MoOBr3", "BEB on Hartree–Fock's levels": 15.9, "BEB on G₀W₀'s levels": 18.4}, {"member": "MoOBr4", "BEB on Hartree–Fock's levels": 19.6, "BEB on G₀W₀'s levels": 23.1}], "agreement": {"BEB on G₀W₀'s levels against BEB on Hartree–Fock's levels": {"on_each_member's_sign": {"agree": 5, "disagree": 0}, "on_each_pair's_order": {"agree": 10, "disagree": 0}, "mean_difference": 2.05, "mean_absolute_difference_as_percent_of_the_mean_size": 15.9, "mean_absolute_difference_in_changes_between_members_as_percent_of_their_mean_size": 19.2}}}, {"quantity": "the mean static electronic polarisability, in Å³", "methods_and_checks": ["ωB97M-V without its VV10 term, in PySCF, with all electrons in x2c-TZVPPall and diffuse functions. The polarisability is the electronic part alone, from the dipole in small static fields. The check that follows covers only the members that are marked as within it. On 16 measured polarisabilities (of hydrides, halides, three metallocenes and OsO4), ωB97M-V is off by a mean of 0.31 Å³ (3.6%), which passes the limit of 6% that was set beforehand, as do its trends."], "members": [{"member": "MoO", "ωB97M-V": 10.3}, {"member": "MoOBr", "ωB97M-V": 10.4}, {"member": "MoOBr2", "ωB97M-V": 12.8}, {"member": "MoOBr3", "ωB97M-V": 16.6}, {"member": "MoOBr4", "ωB97M-V": 21.5}]}]}